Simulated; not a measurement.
{"step": "MoOF4* → MoF4* + O*", "covered_by": "Zn*, 16 in the cell, or 14.3 a nm²", "face": "Mo(110)", "about": "Part of a network of reactions for the thermal atomic layer deposition of Mo on itself. The slab was cut from the crystal at rev-vdW-DF2's lattice (a = 3.149 Å), and is 6.7 Å thick, with its lowest 50% of atoms held. In rev-vdW-DF2's tests of this slab with Cl, CO and an adatom, a finer k-mesh than the energies' moved an energy of adsorption by up to 0.03 eV (1.5%), a wider cell (where the site was the same) by 0.02 eV (0.8%), and more held layers by 0.02 eV (0.9%), where the percentages are of those energies' mean size. ", "method": "Plane-wave PAW DFT in our DFT code. rev-vdW-DF2 made the structures and vibrations, from starts that learned potentials proposed, and r²SCAN+rVV10, optB88-vdW and RPBE are single points on those structures. optB88-vdW is close kin to rev-vdW-DF2, so their agreement shows little. RPBE has no dispersion, so it binds large fragments too weakly, to the slab and to each other. A star marks what is adsorbed. Energies are electronic, with no zero-point energy unless they say so. PET-MAD ran with D3 dispersion. The slab is Mo64, with its lowest 32 atoms held, in a cell of 1.12 nm² by 27.5 Å, with a dipole correction. Its k-mesh is 2×2 shifted for structures and 3×3 for energies, which are extrapolated from a Gaussian smearing of 0.2 eV. Each energy had a search for lower electronic states. rev-vdW-DF2's also tested for a magnet, and the other methods have spin only where it found one. In a bond or a structure the slab's atoms are marked (s) and the layer's (l), and z is from the slab's highest atom under the layer alone. Atoms count as bonded within 1.22 times the sum of their covalent radii plus 0.1 Å, and hollows of different stacking aren't told apart. Wavenumbers are with the slab held still, so by the reduced mass the stretch of a bond to one of its atoms is too low, by up to about half where that atom is much the lighter. The layer is held still too, so the stretch of a heavy atom's bond to one of its light atoms can be several times too low. The layer serves as the surface. Its atoms stay near their places in the lowest arrangement found in which all touch the slab, and none of the slab's moves by over about 1.8 Å. Each energy is taken against that layer alone. Whatever the equation names is added to the whole layer. Whether such a layer would form, or last at a process's temperature, isn't tested here. Each reactant and product is at its lowest found, in a cell of its own with the whole layer. But MoOF4* was sought by landing the free molecule, so a lower form may lie behind a barrier. A path may pass through such a form, and the values still count from the given one.", "the_layer_alone_in_rev-vdW-DF2": {"copies_by_their_bonds": {"Zn to 4 Mo": 16}, "contacts_of_bonding_length_between_copies": {"Zn–Zn": 32}}, "search": "The learned potential PET-MAD began 18 scans and 40 guesses with the bonds half made, and refined the lowest. DFT tried 3 of its lowest paths, and a lower one may exist. Moves between sites are taken to be faster than the step.", "known_errors": ["Against 15 barriers of small molecules on Ru, Rh, Ir and NiAl, derived from measurements (three are those of functionals that match molecular beams, one of them RPBE), the mean absolute error was 0.41 eV (46% of the mean size) in rev-vdW-DF2, 0.50 (55%) in r²SCAN+rVV10, 0.35 (39%) in optB88-vdW and 0.16 (18%) in RPBE. On average rev-vdW-DF2 put the 7 from the gas 0.56 eV (77%) too low, the 5 splittings on the surface 0.29 eV (31%) too low and the 3 recombinations 0.28 eV (22%) too high. In rev-vdW-DF2, 29 differences between them of over 0.2 eV (0.87 on average) were 58% off, and 86% had the right sign. So rev-vdW-DF2 missed our pass mark (0.2 eV and 25%, with differences under 50% off and 85% right in sign). RPBE met it. Trends between faces are barely tested. No measured case had a halogen, a precursor or a large ligand, or was on Mo or a silicide.", "In all 26 whole reactions that were checked against tabulated enthalpies (of metal halides, carbonyls and RuO₄), all four methods put the way from the gaseous precursor to the film too far uphill, by a mean 1.6 to 1.9 eV a molecule (47% to 57% of the mean size). Their spread doesn't show this error, and how it's shared among the steps is unknown.", "That check is of clean faces. Among spectators only two values were checked, water's binding among O on Ru and CO's barrier to burning among O on Rh (with 0.44 of a layer, against the measured 0.5), and the mean absolute error was 0.18 eV (20% of the mean size) in rev-vdW-DF2, 0.33 (37%) in r²SCAN+rVV10, 0.18 (21%) in optB88-vdW and 0.27 (30%) in RPBE. These are too few for a pass.", "A lower arrangement may exist. A fragment that is no step's reactant has seldom had such a start.", "Of 161 random states and tops on covered faces, a search twice as long from another seed found one lower by over 0.1 eV for 29 (18%), by 1.12 eV at most, and only a higher one for 25. It found one for 1 of the 2 that had none.", "In 14 random cases with no spin in the narrower cells, VASP's r²SCAN+rVV10 gave the saddles' heights over their two ends within 0.008 eV of this program's on average (1.0% of their mean size), and 0.04 eV at worst."], "outcome": "The top is a saddle that was converged on DFT's forces, with a negative curvature along its mode. DFT relaxations from its two sides gave the structures before and after it. Those could stop at 0.05 eV/Å, so either may be a shelf and no true minimum. It's the highest point of a path of several stages, not all of which DFT followed.", "top_above_the_reactants_eV": {"covered": {"rev-vdW-DF2": 1.7, "r²SCAN+rVV10": 1.74, "optB88-vdW": 1.65, "RPBE": 1.87, "range": "0.22 eV, 13% of their mean size (0.09 eV without RPBE)"}, "clean": {"rev-vdW-DF2": 0.13, "r²SCAN+rVV10": 0.12, "optB88-vdW": 0.12, "RPBE": 0.1}}, "top_above_the_free_molecule_eV": {"covered": {"rev-vdW-DF2": 0.49, "r²SCAN+rVV10": -0.21, "optB88-vdW": 0.25, "RPBE": 1.57, "range": "1.78 eV, 283% of their mean size (0.70 eV without RPBE)", "signs": "differ"}, "clean": {"rev-vdW-DF2": -3.48, "r²SCAN+rVV10": -4.07, "optB88-vdW": -3.59, "RPBE": -1.91}}, "rise_of_the_top_from_the_clean_face_eV": {"rev-vdW-DF2": 3.97, "r²SCAN+rVV10": 3.85, "optB88-vdW": 3.83, "RPBE": 3.48, "range": "0.49 eV, 13% of their mean size (0.14 eV without RPBE)", "signs": "agree"}, "rates": {"about": "By transition-state theory, at kT/h over the highest in free energy of the top and the two sides, with no tunnelling, diffusion or count of equivalent paths. Where two fragments meet, a constant is per site, and is to be multiplied by both coverages. The adsorbate's atoms vibrate harmonically on a rigid slab, with imaginary modes and those under 50 cm⁻¹ raised to that, which understates the entropy of what is loosely bound. They leave out the layer's own vibrations and the entropy of its arrangements. The products apart have no energy here, so no rise to them is counted.", "°C": [200, 300, 400], "forward": {"rev-vdW-DF2_zero_point_change_to_the_top_eV": -0.02, "rev-vdW-DF2_prefactor_over_the_top_at_300_°C_per_s": "2.0e+12", "log10_rate_constant_per_s": {"rev-vdW-DF2": [-5.6, -2.5, -0.3], "r²SCAN+rVV10": [-6.1, -2.8, -0.6], "optB88-vdW": [-5.1, -2.0, 0.1], "RPBE": [-7.4, -4.0, -1.5], "range": [2.3, 2.0, 1.6], "range_without_RPBE": [1.0, 0.8, 0.7]}}, "from_the_gas": {"about": "Of an ideal gas that is trapped at every collision, and then either leaves or takes this step, on 15 sites a nm².", "collisions_per_site_and_s_at_10_Pa": [5900.0, 5400.0, 4900.0], "log10_chance_per_collision": {"rev-vdW-DF2": [-9.4, -8.4, -7.6], "r²SCAN+rVV10": [-1.9, -2.2, -2.3], "optB88-vdW": [-6.8, -6.2, -5.8], "RPBE": [-20.9, -17.8, -15.6], "range": [19.0, 15.6, 13.3], "range_without_RPBE": [7.5, 6.2, 5.3]}}}, "in_rev-vdW-DF2": {"apart": {"MoOF4*": "F to 1 Zn (×4)"}, "along_the_path": {"before": {"eV_against_the_top_on_the_structures_mesh": -1.18, "parting_Mo1–O6_Å": 1.76, "bonded": "Mo to 1 Zn; F to 1 Zn; O to 1 Zn"}, "top": {"eV_against_the_top_on_the_structures_mesh": 0.0, "parting_Mo1–O6_Å": 3.1, "bonded": "Mo to 2 Zn; F to 1 Zn; O to 3 Zn"}, "after": {"eV_against_the_top_on_the_structures_mesh": -0.15, "parting_Mo1–O6_Å": 4.01, "bonded": "Mo to 1 Zn; F to 1 Zn (×2); O to 1 Mo and 3 Zn"}}, "at_the_top": {"bonds_to_the_slab_Å": {"Mo1–Zn(l)": [2.62, 3.15], "F2–Zn(l)": [2.02], "O6–Zn(l)": [1.94, 1.95, 1.96]}, "own_bonds_Å": {"Mo1–F2": 2.09, "Mo1–F3": 1.88, "Mo1–F4": 1.86, "Mo1–F5": 1.88}, "bader_charge_e": -1.72, "bader_charges_e": {"Mo1": 1.94, "F2": -0.73, "F3": -0.62, "F4": -0.59, "F5": -0.61, "O6": -1.1}, "work_function_eV": {"the_layer_alone": 4.59, "with_it": 5.29}, "moment_of_the_cell_μB": 1.42, "wavenumbers_cm-1": "23i 37 42 86 91 114 130 167 192 239 304 329 361 366 434 572 624 652", "structure_Å": "Mo1 0.00 0.00 4.67; F2 0.46 1.96 4.10; F3 1.86 -0.01 4.89; F4 -1.50 0.85 5.36; F5 -0.50 -1.69 5.31; O6 1.56 -2.16 3.09; Zn(l) -0.90 -0.41 2.24; Zn(l) 1.95 -0.44 2.23; Zn(l) 1.12 2.17 2.20; Zn(l) 3.04 -3.11 2.24; Zn(l) 0.08 -3.07 2.24"}}, "notes": ["MoOF4* is bound differently on the clean face (Mo to 4 Mo; F to 1 Mo (×3); O to 3 Mo), so the two faces' values are of unlike states.", "MoOF4* is taken as it lands from the gas, with no full bond from its Mo to the slab. A form with one may be much lower, and may be the one in which it lands on another face."], "doubts": ["Some of these results are doubtful; see the notes after them."], "notes_on_the_results": {"doubts": ["On PET-MAD 55 of 112 starts of MoOF4* on the clean face broke up, so it may split as it lands. Its state is only the lowest that stayed whole."]}, "run_times": ["a search for a fragment's layers with the learned potential PET-MAD (89 atoms): 1,170 s on 16 vCPUs (AMD EPYC).", "anneals by molecular dynamics, and relaxations with a learned potential, and not DFT (80 atoms): 114 s on one shared H100.", "relaxations with a learned potential, and not DFT (80 atoms): 1 s on one shared H100.", "rev-vdW-DF2 relaxation of a slab in our DFT code, 2 runs (80 atoms): 41 to 72 s each on 16 vCPUs (AMD EPYC, Intel Xeon).", "rev-vdW-DF2 single point on a slab in our DFT code, with a search for lower electronic states, 4 runs (80 to 86 atoms): 30 to 712 s each on 16 vCPUs (AMD EPYC, Intel Xeon).", "a search for a fragment's poses with the learned potential PET-MAD (86 atoms): 513 s on 16 vCPUs (AMD EPYC).", "a search for a step's saddles with the learned potential PET-MAD (86 atoms): 1,891 s on 16 vCPUs (AMD EPYC).", "rev-vdW-DF2 search for a saddle and its ends in our DFT code, with the learned potential PET-MAD choosing the steps (86 atoms): 3,759 s on 16 vCPUs (Intel Xeon).", "r²SCAN+rVV10 single point on a slab in our DFT code, with a search for lower electronic states, 2 runs (80 to 86 atoms): 274 to 818 s each on 16 vCPUs (AMD EPYC, Intel Xeon).", "optB88-vdW single point on a slab in our DFT code, with a search for lower electronic states, 2 runs (80 to 86 atoms): 66 to 322 s each on 16 vCPUs (AMD EPYC).", "RPBE single point on a slab in our DFT code, with a search for lower electronic states, 2 runs (80 to 86 atoms): 69 to 357 s each on 16 vCPUs (AMD EPYC, Intel Xeon).", "rev-vdW-DF2 force constants of an adsorbate by finite differences in our DFT code (86 atoms): 1,235 s on 16 vCPUs (AMD EPYC)."]}